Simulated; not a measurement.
{"formula": "Mn5Ge3", "space_group": "P6_3/mcm", "property": "electric field gradients and quadrupole couplings", "method": {"name": "r²SCAN", "program": "dft", "known_error": "In our tests on 74 crystals, none a known magnet or with a U, 83 quadrupole couplings lay typically 10% from the measured ones, but small ones can be far off, and in four salts with nearly degenerate d orbitals Fe's Mössbauer splittings were mostly 1.6 to 3 times too large."}, "notes": ["The gradients are for atoms at rest. Vzz is the tensor's principal value of largest size. A coupling is the size of eQVzz/h, for the isotope's tabulated quadrupole moment Q (Stone, IAEA, INDC(NDS)-0833, 2021). A site's number counts its element's sites in the structure's order.", "The gradients are those of the magnetic state, whose order, uneven filling of the orbitals or slight distortion can give a site a gradient or an asymmetry that the structure's symmetry forbids. Where it makes a site's atoms differ, the largest is given. An NQR line leaves out the hyperfine field of that order, which would split it.", "The remaining notes are on the crystal's structure and ground state.", "r²SCAN can give a metal moments that are too large, or that the real one lacks, and can choose the wrong order.", "r²SCAN's large moments on Mn made several metals' volumes over 5% too large in our tests."], "caution": "Some of these results are doubtful; see the notes after them.", "structure": {"cell": {"a": 7.19, "c": 5.002}, "sites": [["Mn", "4d", "1/3", "2/3", 0], ["Mn", "6g", 0.2414, 0, 0.25], ["Ge", "6g", 0.6052, 0, 0.25]], "relaxed_in": "r²SCAN", "starting_structure": "a calculated one from the Materials Project"}, "values": {"sites": {"Mn1": {"Vzz_1e21_V_per_m2": -5.22, "asymmetry": 0.0, "Vzz_axis": "along c (towards a neighbouring Mn)", "isotope": "55Mn", "quadrupole_coupling_size_MHz": 41.7, "highest_NQR_line_MHz": 12.5}, "Mn2": {"Vzz_1e21_V_per_m2": -2.11, "asymmetry": 0.56, "Vzz_axis": "at right angles to c (towards a neighbouring Ge)", "isotope": "55Mn", "quadrupole_coupling_size_MHz": 16.9, "highest_NQR_line_MHz": 4.8}, "Ge": {"Vzz_1e21_V_per_m2": 8.4, "asymmetry": 0.64, "isotope": "73Ge", "quadrupole_coupling_size_MHz": 39.8, "highest_NQR_line_MHz": 6.41}}}, "ground_state": {"method": "r²SCAN", "program": "dft", "energy_above_hull_meV_per_atom": 0, "magnetic_order": "ferromagnetic"}, "notes_on_the_results": {"notes": ["By Löwdin's projections, Mn1's d orbitals hold 5.92 electrons, and dxy + dx²−y² − (dxz + dyz)/2 − dz² is −0.12, with z along the axis of Vzz; Mn2's d orbitals hold 5.73 electrons, and dxy + dx²−y² − (dxz + dyz)/2 − dz² is −0.07, with z along the axis of Vzz. These counts move charge from anions to cations, so they compare only between sites with like neighbours, and to about 0.03 electron. A positive imbalance makes Vzz more positive, but uneven p orbitals, which aren't counted, often outweigh it.", "At Ge, a coarser mesh of k-points may change the gradient by up to a quarter, or by 0.04 × 10²¹ V/m² where it is small."]}, "run_times": {"this_property": ["r²SCAN single point with electric field gradients, 2 runs (16 atoms, spin-polarised): 43 s (490 k-points) and 45 s (1,053 k-points) on 16 vCPUs (AMD EPYC).", "r²SCAN single point (16 atoms, 480 k-points, spin-polarised): 44 s on 16 vCPUs (AMD EPYC).", "Together these used 35 vCPU-minutes."]}}